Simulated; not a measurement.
{"formula": "Pb2SnSe3", "space_group": "Immm", "property": "orbital make-up of the electronic states", "method": {"name": "r²SCAN+rVV10, with Löwdin's projections of the states", "program": "our DFT code", "known_error": "In our tests on 61 crystals, our DFT code and VASP agreed within 0.05 eV on a centre and 1 point on a share nine times in ten, but another choice of orbitals often changes a share by 10 to 60% of itself, and typically moves a centre by 0.1 eV, or by 0.3 for an early metal's d and 0.7 for a metal's p."}, "notes": ["Our DFT code projects the states on free atoms' orbitals, made orthogonal by Löwdin's method, and our own script averages over energy, so counts and shares are approximate.", "A shell's centre is the mean energy of the middle 80% of its filled states, over all its element's atoms, and its marks are the means around their 10% and 90% points. Its count includes its share of the bonds, so a formally empty shell has one too.", "Energies are from the valence-band top, and states are counted down to −17 eV. A shell may have gaps between its marks, so its centre is a mean and needn't be a level. Weight in a distant band can pull a mark far out, and the centre too.", "The shares of the highest filled and the lowest empty state are means over any states that are degenerate with them. Those within 0.3 eV can differ, since a flatter band nearby can outweigh that state.", "The rest of the states lies in shells that aren't named, such as most elements' outer s, or in no orbital, as between the atoms.", "These states are calculated without spin–orbit coupling, which would split Pb 6p, Se 4p and Sn 5p, and could mix or swap the make-up of the band edges.", "The remaining notes are on the crystal's structure and ground state.", "The ground state's two gaps alone don't show whether spin–orbit coupling has inverted the bands.", "Without spin–orbit coupling, the gap in r²SCAN+rVV10 of a compound of Pb, Bi or Po can be far wider than the real one, as it is in PbTe and Bi₂Te₃."], "structure": {"cell": {"a": 4.306, "b": 6.093, "c": 12.928}, "sites": [["Pb", "4i", 0, 0, 0.3323], ["Sn", "2a", 0, 0, 0], ["Se", "2d", 0.5, 0, 0.5], ["Se", "4j", 0.5, 0, 0.1617]], "relaxed_in": "r²SCAN+rVV10", "starting_structure": "a calculated one from the Alexandria database"}, "values": {"filled_shells": {"Pb 6s": {"electrons_per_atom": 1.9, "centre_eV": -8.05, "lower_mark_eV": -10.1, "upper_mark_eV": -2.2}, "Pb 6p": {"electrons_per_atom": 1.6, "centre_eV": null, "lower_mark_eV": null, "upper_mark_eV": -1.8}, "Sn 5s": {"electrons_per_atom": 1.9, "centre_eV": -6.15, "lower_mark_eV": -8.9, "upper_mark_eV": -1.0}, "Sn 5p": {"electrons_per_atom": 1.7, "centre_eV": null, "lower_mark_eV": null, "upper_mark_eV": -1.9}, "Se 4p": {"electrons_per_atom": 4.6, "centre_eV": -3.09, "lower_mark_eV": -6.3, "upper_mark_eV": -1.3}}, "shares_within_0.3_eV_of_the_valence_band_top_percent": {"Se 4p": 54, "Sn 5s": 18, "Pb 6s": 10, "Pb 6p": 9, "Sn 5p": 4, "the rest": 4}, "shares_within_0.3_eV_of_the_conduction_band_bottom_percent": {"Pb 6p": 46, "Sn 5p": 23, "Se 4p": 8, "Sn 5s": 1, "Pb 6s": 1, "the rest": 21}, "shares_of_the_highest_filled_state_percent": {"Se 4p": 64, "Sn 5s": 21, "Pb 6s": 12, "Pb 6p": 1, "the rest": 2}, "shares_of_the_lowest_empty_state_percent": {"Pb 6p": 50, "Sn 5p": 26, "the rest": 24}}, "ground_state": {"method": "r²SCAN+rVV10", "program": "our DFT code", "energy_above_hull_meV_per_atom": 19, "magnetic_order": "none"}, "notes_on_the_results": {"notes": ["Part of Pb 6p lies far down, among the s bands, which pull its lower mark down to −13.1 eV, and can pull its centre too, which comes out at −4.53 eV, so neither is given as a value.", "Part of Sn 5p lies far down, among the s bands, which pull its lower mark down to −12.7 eV, and can pull its centre too, which comes out at −4.49 eV, so neither is given as a value."]}, "run_times": {"this_property": ["Our DFT code, r²SCAN+rVV10 single point with density of states (6 atoms, 7×7×7 k-mesh, 14×14×14 k-mesh for the density of states): 32 s on 16 vCPUs (Intel Xeon)."]}}